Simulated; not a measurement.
{"formula": "Na2Lu(CO3)(PO4)", "space_group": "P2_1/m", "property": "refractive index and optical absorption", "method": {"name": "r²SCAN by independent particles, moved to HSE06's gap, without excitons, local fields, phonons or spin–orbit coupling", "program": "dft", "known_error": "In our tests on 54 crystals with direct gaps over 1.2 eV, it missed the refractive index measured below the gap by 3% on average, while Abbe numbers were about a quarter too high, and absorption near the edge was often only half the measured."}, "notes": ["r²SCAN puts lutetium's filled 4f level too high, so it may form the valence top here or mix into it, where a real crystal's doesn't.", "The onsets share the error of HSE06's gap. In our tests on 19 crystals other than halides to which it gave over 6 eV, HSE06 missed the measured gap, mostly an edge of absorption, by 0.65 eV on average, and was usually too narrow.", "The remaining notes are on the crystal's structure and ground state.", "The gap in r²SCAN is typically 20 to 30% too narrow, by our tests."], "values": {"refractive_index_at_long_wavelengths": 1.57, "electronic_permittivity": 2.47, "refractive_index_at_589_nm": 1.58, "refractive_index_at_589_nm_by_polarisation": {"along b": 1.54, "at 8° from a": 1.59, "nearly perpendicular to the ab plane": 1.62}, "birefringence_at_long_wavelengths": 0.08, "birefringence_at_589_nm": 0.084, "abbe_number": 67, "onset_of_direct_absorption_at_1_per_μm_eV": 7.38, "onset_above_band_gap_eV": 1.02, "onset_of_direct_absorption_at_10_per_μm_eV": 8.26, "direct_absorption_at_589_nm_per_μm": 0, "efficiency_of_an_ideal_solar_cell_0.5_μm_thick_by_direct_absorption_percent": 0.0}, "structure": {"cell": {"a": 5.09, "b": 6.862, "c": 9.248, "beta": 90.71}, "sites": [["Na", "4f", 0.2416, 0.008, 0.2124], ["Lu", "2e", 0.217, 0.25, 0.6298], ["C", "2e", 0.2634, 0.25, 0.9189], ["P", "2e", 0.6994, 0.25, 0.4177], ["O", "2e", 0.034, 0.25, 0.8555], ["O", "2e", 0.2957, 0.25, 0.0529], ["O", "2e", 0.3949, 0.25, 0.4107], ["O", "2e", 0.4615, 0.25, 0.8291], ["O", "2e", 0.78, 0.25, 0.5808], ["O", "4f", 0.1924, 0.5665, 0.6543]], "relaxed_in": "r²SCAN", "starting_structure": "a calculated one from the Materials Project"}, "ground_state": {"method": "r²SCAN", "program": "dft", "energy_above_hull_meV_per_atom": 40, "magnetic_order": "none"}, "notes_on_the_results": {"notes": ["Every transition is moved up by 1.21 eV, which makes the least direct gap 6.38 eV, as in HSE06. That is also its band gap, to within 0.02 eV.", "The transition across r²SCAN's least direct gap, at Γ, is forbidden or nearly so: its Kane energy 2|p|²/m is under 0.01 eV. The first transition at that point whose mean Kane energy is 1 eV or more lies 1.62 eV higher.", "Direct absorption that is under 1 per μm, but can still matter in a thick piece, begins at the least direct gap of 6.38 eV.", "Some polarisation reaches 1 per μm at 7.23 eV, and at 7.68 eV all of them do, a spread of 0.44 eV. The first polarisation lies along a and the last at 8° from c, 79° apart.", "Up to 13 eV, the mean ε₂, smoothed by 0.1 eV, has peaks of 3.3 at 9.0 eV and 2.8 at 9.7 eV."]}, "run_times": {"this_property": ["HSE06 single point with band energies (24 atoms, 16 k-points, bands at 4 k-points): 29 s on 16 vCPUs (Intel Xeon).", "r²SCAN single point with independent-particle optics (24 atoms, 48 k-points, 24-point k-mesh for the optics, 175 bands, k·p interpolation between the k-points): 2.5 min on 4 vCPUs (Intel Xeon).", "r²SCAN single point with independent-particle optics (24 atoms, 48 k-points, 1 k-point for the optics, 55 empty bands): 59 s on 4 vCPUs (Intel Xeon).", "Together these used 22 vCPU-minutes."]}}